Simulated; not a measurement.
{"formula": "VCrIrPt", "space_group": "Pmmm", "property": "Bader charges", "method": {"name": "r²SCAN, with Bader's analysis of the density", "program": "our DFT code", "known_error": "In our tests on over 100 crystals, our DFT code's and VASP's mean charges of an element differed by 0.01 e in the median, and by about 0.3 e at most, in perchlorates, where our DFT code's match a calculation with all the electrons."}, "notes": ["A Bader charge is not an oxidation state: in a salt it's usually smaller, and in an alloy it also counts how the atoms share the space.", "Our own script averages the atoms' charges, and gives any maximum of the density on a bond between two like atoms of a non-metal or metalloid to those atoms.", "Electrons between the atoms, as in an electride, count as an atom's unless the density has a maximum there.", "The values leave out spin–orbit coupling.", "The remaining notes are on the crystal's structure and ground state.", "r²SCAN puts the magnetic metals Cr, Fe and Co too low in energy beside many of their compounds, so one that has been made can seem unstable, most of all where that element is among its competing phases.", "r²SCAN can give a metal moments that are too large, or that the real one lacks, and can choose the wrong order."], "values": {"mean_charges_e": {"V": 1.22, "Cr": 0.91, "Ir": -1.0, "Pt": -1.13}, "mean_basin_volumes_Å3": {"V": 9.3, "Cr": 9.8, "Ir": 18.2, "Pt": 18.3}}, "structure": {"cell": {"a": 3.733, "b": 3.829, "c": 3.896}, "sites": [["V", "1a", 0, 0, 0], ["Cr", "1g", 0, 0.5, 0.5], ["Ir", "1f", 0.5, 0.5, 0], ["Pt", "1d", 0.5, 0, 0.5]], "relaxed_in": "r²SCAN", "starting_structure": "a calculated one from the Alexandria database"}, "ground_state": {"method": "r²SCAN", "program": "our DFT code", "energy_above_hull_meV_per_atom": 75, "magnetic_order": "ferrimagnetic"}, "run_times": {"this_property": ["Our DFT code, r²SCAN single point with Bader charges (4 atoms, 3,744 k-points, spin-polarised): 48 s on 16 vCPUs (AMD EPYC)."]}}